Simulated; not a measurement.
{"formula": "OsO2", "space_group": "P4_2/mnm", "property": "relaxed structure and ground state", "method": {"name": "optB86b-vdW", "program": "VASP 6.6.1", "in_general": "The crystal is relaxed with density functional theory in VASP, a plane-wave PAW code, using optB86b-vdW, a nonlocal van der Waals functional, with spin. DFT starts from a learned potential's guess (PET-MAD or PET-OMat) where that lies near the starting structure, and from the starting structure too where the guess goes far. A few collinear magnetic orders are tried wherever a moment survives, and the relaxation keeps the starting symmetry unless such an order lowers it. All this is at 0 K, for perfectly ordered crystals, without zero-point energy, spin–orbit coupling or a Hubbard U. VASP gives the energies, forces and stresses, and our own optimiser moves the atoms and the cell, with the stress corrected for the finite cutoff."}, "structure": {"cell": {"a": 4.479, "c": 3.208}, "sites": [["Os", "2a", 0, 0, 0], ["O", "4f", 0.3087, 0.3087, 0]], "relaxed_in": "optB86b-vdW", "starting_structure": "a measured one from the Crystallography Open Database", "before_relaxation": {"space_group": "P4_2/mnm", "cell": {"a": 4.5, "c": 3.184}, "sites": [["Os", "2a", 0, 0, 0], ["O", "4f", 0.3081, 0.3081, 0]]}}, "values": {"volume_Å3_per_atom": 10.73, "density_g_per_cm3": 11.47, "formation_energy_eV_per_atom": -1.055, "band_gap_eV": 0.0, "magnetic_order": "none"}, "measured": ["Measured at an unlisted temperature: a = 4.500 Å and c = 3.184 Å (Baur and Khan, Acta Crystallographica B, 1971; COD 9007542). The relaxed volume is 0.2% smaller. In the measured cell, the relaxed fractional coordinates put every atom within 0.01 Å of its measured place."], "notes_on_the_results": {"notes": ["Relaxed OsO₂: space group P4_2/mnm, 6 atoms in the primitive cell, 10.73 Å³ per atom, 11.47 g/cm³", "Neighbours: Os has 6 O (2 at 1.96 and 4 at 2.01 Å) [OsO₆ octahedron, angles 74 to 106°]. O has 3 Os (1 at 1.96 and 2 at 2.01 Å). The shortest Os–Os distance is 3.21 Å.", "Formation energy: −1.055 eV per atom, from hcp Os (space group P6_3/mmc) and O₂ molecules.", "Magnetism: no moments. No lower state came from starting with parallel or opposed spins.", "Band gap (optB86b-vdW): none, so it is a metal. The density of states at the Fermi level, averaged over about 0.1 eV, is 0.44 per eV per atom."]}, "run_times": {"this_calculation": ["VASP, optB86b-vdW single point, 10 runs: from 18 s (6 atoms, 200 k-points, light settings) to 1.8 min (12 atoms, 96 k-points, spin-polarised, light settings) on 16 vCPUs, summing to 10 min.", "The learned potential PET-OMat, finite-difference Hessian to precondition DFT's relaxation, 2 runs (6 atoms): 8 to 9 s each on 4 vCPUs (AMD EPYC).", "VASP, optB86b-vdW relaxation, 2 runs (6 atoms): 80 s (300 k-points, 4 steps) and 92 s (686 k-points, 3 steps) on 16 vCPUs.", "VASP, optB86b-vdW single point with band energies (6 atoms, 648 k-points, bands at 176 k-points): 57 s on 16 vCPUs (Intel Xeon).", "Together these used 3.7 vCPU-hours."]}}